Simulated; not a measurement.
{"material": "amorphous SiO₂/largely crystalline HfO₂ with an oxide layer of 75% Sn and 25% Li", "family": "dipole layers between amorphous silica and largely crystalline hafnia", "design": {"dopant": "Sn", "codopant": "Li", "share": 25}, "added_cations_1e14_per_cm2": {"Li": 1.81, "Sn": 5.44}, "method": "Learned potentials made this structure. NEP89 quenched the two films, and PET-MAD relaxed them, and then, with every mass set to 25 u, melted the middle of the stack at 5000 K, held it at 3200 K for 4.5 ps, cooled it to 1400 K in 9 ps and then to 100 K, and relaxed it. r²SCAN at 500 eV (PAW, Γ point, dipole correction) then relaxed it for up to 12 steps, towards 0.12 eV/Å. Atoms tagged 0 stayed where the potentials put them, and those tagged 2 moved as one body. The undoped stacks' and crystalline oxides' values were calculated beforehand in the DFT code, with the same PAW files. A threshold shift is the vacuum step of a blank, which is the same stack with a layer of HfO₂, less this stack's.", "check_against_measurements": "This method missed its check: for six elements, differences between mean shifts were 0.32 V off, where 0.25 was allowed and predicting no change gives 0.44. That supports a large change's direction, and not its size. The other quantities are unchecked. No measured shift was compared for Li. No measured shift was compared for Sn.", "limits": "There is no silicon channel, gate metal or fixed charge, and the layer was put at the interface by hand. The potentials have no explicit long-range electrostatics. PET-MAD's energies favour large dipoles more than r²SCAN's do, so it probably exaggerates differences between layers. The slab's free faces can set its gap. The melt's height is fixed by an assumed volume for each oxide, which the added thickness mostly repeats.", "note": "This is one small glass. Its step scatters from glass to glass by 0.6 to 1.2 V, depending on the layer, so only the mean of many is a prediction. A state's shares are as the DFT code divides it among the atoms, and another division would give other shares.", "zero_of_the_shifts": "The blank only adds HfO₂ to HfO₂, which should shift nothing, yet its vacuum step lies 0.26 ± 0.05 V from that of the stack with no layer, for an unknown cause. So the zero of these shifts is unsure by about that much, and those from the blank were mostly more negative than the measured ones.", "threshold_shift_of_all_cells_V": {"mean": -0.307, "standard_error": 0.076, "cells": 122, "mean_from_the_stack_with_no_layer": -0.059}, "r2SCAN": {"vacuum_step_hafnia_less_silica_eV": -1.335, "slab_gap_eV": 3.235, "highest_filled_state_shares": {"Si": 0.0, "O": 0.96, "Hf": 0.03, "Li": 0.0, "Sn": 0.01}, "lowest_empty_state_shares": {"Si": 0.03, "O": 0.57, "Hf": 0.07, "Li": 0.01, "Sn": 0.31}, "threshold_shift_V": 0.087, "largest_force_left_eV_per_angstrom": 0.119, "dopants": {"Li": {"effective_coordination_number": 2.99, "oxygen_bond_angstrom": 1.983, "share_of_its_oxygens_on_Si": 0.0, "share_of_its_oxygens_on_Hf": 1.0}, "Sn": {"effective_coordination_number": 5.04, "oxygen_bond_angstrom": 2.033, "share_of_its_oxygens_on_Si": 0.19, "share_of_its_oxygens_on_Hf": 0.77}}, "Si_O_Si_bridges": 44, "oxygens_on_one_Si": 8, "O_O_bonds": 0}, "structure_from_the_learned_potentials": {"cell_angstrom": [10.5, 10.5, 29.0], "elements": "Si O O O O O O Si O Si O O Si O Si Si O O O O O O O Si O Si Si Si O Si O O Si O Si O O O Si Si O O O O O O Si Si O O O O O O Si Si O O O O O Si Si O O O O Si O Si O Si Hf O O Hf O O Hf Hf Hf O O Hf O O Hf O O O O O O Hf Hf O O Hf O O O O O O O O Hf O O Hf O O Hf Hf O O Hf O O O O O O Hf O Hf O O O Hf O O O Hf Hf Hf Hf O O O O O Hf Hf O Li O Li O Sn O O O O O O O O Sn Sn Sn O Sn O Sn", "tags": "111010101010111010011001010101100011111010010110000111001101001101000001211112221112221121212212111211121112221221221211222121111212212121212222111111111111111111111", "positions_angstrom": [[7.346, 4.258, 12.024], [2.523, 10.447, 11.027], [1.529, 4.056, 16.408], [4.388, 4.452, 6.245], [2.607, 8.209, 12.319], [7.135, 4.186, 6.178], [10.197, 1.691, 12.067], [8.097, 5.47, 6.553], [6.774, 2.776, 12.286], [2.338, 1.19, 5.989], [6.444, 1.461, 9.968], [5.652, 2.505, 7.622], [5.776, 7.555, 9.769], [7.147, 6.694, 9.897], [10.12, 5.269, 12.68], [0.326, 8.301, 8.614], [8.256, 8.466, 11.928], [5.387, 7.601, 8.222], [7.51, 8.94, 7.156], [6.996, 0.168, 12.216], [4.222, 6.393, 13.581], [2.685, 3.723, 7.957], [7.8, 0.941, 7.746], [0.818, 2.689, 11.406], [9.202, 10.196, 5.6], [6.23, 1.45, 11.573], [0.176, 9.542, 5.932], [7.883, 3.158, 15.638], [9.549, 5.746, 5.852], [3.267, 1.352, 11.181], [10.026, 6.588, 11.739], [5.148, 8.707, 5.96], [6.307, 1.23, 8.394], [0.181, 9.492, 7.546], [1.815, 9.021, 11.175], [6.24, 5.385, 12.346], [9.551, 8.182, 9.616], [4.718, 6.855, 10.798], [7.348, 5.232, 9.25], [5.132, 10.328, 6.217], [8.657, 4.58, 12.888], [1.743, 5.409, 6.017], [5.978, 4.854, 8.458], [2.292, 2.335, 12.016], [0.517, 6.892, 7.824], [3.508, 1.921, 9.67], [5.241, 6.642, 12.346], [0.481, 6.482, 6.25], [0.49, 7.967, 5.464], [2.345, 2.781, 5.531], [3.814, 0.568, 5.671], [6.153, 9.033, 10.338], [1.63, 8.446, 9.636], [0.508, 4.214, 11.825], [2.765, 4.144, 6.387], [6.256, 7.944, 6.892], [7.741, 4.241, 10.443], [6.59, 4.03, 15.175], [8.501, 5.274, 8.128], [4.675, 1.245, 11.921], [6.557, 0.323, 5.554], [7.849, 10.387, 6.485], [6.801, 9.114, 11.832], [0.269, 9.158, 11.688], [1.267, 0.123, 5.359], [0.998, 2.527, 9.762], [5.297, 0.058, 7.842], [2.272, 2.344, 8.702], [1.971, 1.234, 7.572], [5.749, 4.013, 7.068], [7.004, 6.656, 6.273], [9.644, 8.072, 11.243], [9.96, 2.184, 23.205], [4.676, 3.858, 19.281], [7.262, 8.692, 17.29], [8.5, 3.903, 18.365], [9.38, 1.925, 18.585], [3.562, 3.933, 23.632], [2.12, 7.432, 22.11], [4.71, 5.681, 23.198], [0.528, 2.331, 19.574], [1.477, 0.385, 19.98], [4.173, 5.281, 16.92], [9.958, 5.684, 23.214], [5.96, 5.682, 21.613], [6.002, 0.431, 23.58], [5.541, 1.842, 19.338], [9.147, 4.11, 16.173], [8.81, 7.435, 23.641], [9.585, 5.681, 18.02], [8.814, 0.44, 23.64], [9.139, 9.43, 18.973], [8.811, 3.932, 23.636], [4.709, 9.179, 23.204], [8.063, 0.372, 17.99], [0.71, 9.177, 21.629], [7.156, 7.18, 19.946], [0.523, 9.37, 15.917], [9.886, 7.315, 19.859], [0.753, 3.935, 23.578], [1.62, 1.977, 17.914], [9.852, 7.672, 16.396], [7.203, 3.93, 19.889], [3.238, 9.18, 21.816], [1.641, 6.139, 17.762], [6.967, 5.627, 17.784], [0.207, 5.539, 16.129], [8.489, 2.185, 21.816], [0.754, 0.434, 23.578], [7.375, 7.434, 22.107], [9.252, 10.286, 16.46], [3.562, 7.432, 23.631], [9.961, 9.183, 23.216], [5.77, 5.564, 19.515], [8.488, 9.186, 21.829], [3.234, 5.682, 21.815], [8.391, 7.444, 18.437], [0.716, 2.183, 21.623], [4.465, 6.986, 19.09], [1.969, 3.958, 19.697], [0.708, 5.687, 21.627], [3.241, 2.181, 21.822], [6.003, 3.939, 23.579], [3.041, 3.749, 17.845], [3.562, 0.43, 23.635], [0.62, 5.774, 19.51], [9.963, 4.045, 19.806], [3.898, 9.291, 17.717], [4.052, 2.014, 17.68], [7.376, 0.435, 22.112], [1.996, 7.827, 15.579], [8.487, 5.685, 21.826], [6.002, 7.428, 23.574], [3.331, 7.245, 17.51], [7.373, 3.935, 22.107], [8.149, 8.603, 15.351], [4.709, 2.182, 23.211], [4.206, 0.513, 19.883], [5.963, 2.188, 21.628], [0.873, 0.714, 15.038], [0.752, 7.434, 23.588], [5.963, 9.178, 21.622], [2.124, 3.932, 22.106], [2.125, 0.431, 22.108], [8.443, 2.059, 14.599], [4.956, 9.091, 19.956], [4.804, 7.569, 16.016], [1.006, 2.267, 16.119], [0.188, 5.609, 14.149], [5.327, 9.684, 16.269], [9.661, 9.387, 14.136], [1.906, 7.542, 19.959], [7.382, 6.82, 15.071], [5.863, 8.135, 12.747], [1.333, 9.531, 17.788], [7.48, 2.532, 17.132], [3.875, 9.895, 14.87], [6.045, 0.474, 17.664], [0.491, 9.026, 19.617], [2.879, 0.413, 18.356], [9.804, 0.865, 13.819], [7.19, 0.751, 19.894], [5.955, 5.784, 15.934], [6.752, 9.89, 14.943], [3.39, 8.13, 14.154]]}, "structure_after_r2SCAN": {"cell_angstrom": [10.5, 10.5, 29.0], "elements": "Si O O O O O O Si O Si O O Si O Si Si O O O O O O O Si O Si Si Si O Si O O Si O Si O O O Si Si O O O O O O Si Si O O O O O O Si Si O O O O O Si Si O O O O Si O Si O Si Hf O O Hf O O Hf Hf Hf O O Hf O O Hf O O O O O O Hf Hf O O Hf O O O O O O O O Hf O O Hf O O Hf Hf O O Hf O O O O O O Hf O Hf O O O Hf O O O Hf Hf Hf Hf O O O O O Hf Hf O Li O Li O Sn O O O O O O O O Sn Sn Sn O Sn O Sn", "tags": "111010101010111010011001010101100011111010010110000111001101001101000001211112221112221121212212111211121112221221221211222121111212212121212222111111111111111111111", "positions_angstrom": [[7.369, 4.238, 11.996], [2.558, 10.42, 11.033], [1.543, 4.06, 16.21], [4.388, 4.452, 6.245], [2.576, 8.152, 12.262], [7.135, 4.186, 6.178], [10.157, 1.705, 11.985], [8.097, 5.47, 6.553], [6.793, 2.765, 12.276], [2.338, 1.19, 5.989], [6.432, 1.47, 9.963], [5.652, 2.505, 7.622], [5.778, 7.54, 9.757], [7.155, 6.69, 9.888], [10.138, 5.282, 12.572], [0.326, 8.301, 8.614], [8.229, 8.441, 11.905], [5.387, 7.601, 8.222], [7.51, 8.94, 7.156], [6.998, 0.16, 12.171], [4.225, 6.34, 13.523], [2.685, 3.723, 7.957], [7.8, 0.941, 7.746], [0.798, 2.684, 11.346], [9.202, 10.196, 5.6], [6.223, 1.452, 11.565], [0.176, 9.542, 5.932], [7.88, 3.159, 15.479], [9.549, 5.746, 5.852], [3.261, 1.345, 11.18], [10.02, 6.595, 11.634], [5.148, 8.707, 5.96], [6.307, 1.23, 8.394], [0.181, 9.492, 7.546], [1.811, 9.011, 11.14], [6.26, 5.363, 12.301], [9.53, 8.219, 9.582], [4.718, 6.814, 10.759], [7.351, 5.225, 9.243], [5.132, 10.328, 6.217], [8.687, 4.589, 12.838], [1.743, 5.409, 6.017], [5.978, 4.854, 8.458], [2.253, 2.314, 11.99], [0.517, 6.892, 7.824], [3.5, 1.918, 9.674], [5.244, 6.596, 12.296], [0.481, 6.482, 6.25], [0.49, 7.967, 5.464], [2.345, 2.781, 5.531], [3.814, 0.568, 5.671], [6.133, 9.024, 10.32], [1.634, 8.446, 9.608], [0.516, 4.219, 11.73], [2.765, 4.144, 6.387], [6.256, 7.944, 6.892], [7.753, 4.22, 10.417], [6.592, 4.018, 14.995], [8.501, 5.274, 8.128], [4.67, 1.269, 11.927], [6.557, 0.323, 5.554], [7.849, 10.387, 6.485], [6.778, 9.106, 11.809], [0.26, 9.179, 11.631], [1.267, 0.123, 5.359], [0.984, 2.514, 9.718], [5.297, 0.058, 7.842], [2.272, 2.344, 8.702], [1.971, 1.234, 7.572], [5.749, 4.013, 7.068], [7.004, 6.656, 6.273], [9.624, 8.091, 11.201], [9.971, 2.187, 22.987], [4.693, 3.869, 19.041], [7.297, 8.69, 17.096], [8.525, 3.896, 18.179], [9.418, 1.925, 18.372], [3.573, 3.936, 23.414], [2.131, 7.434, 21.892], [4.722, 5.684, 22.98], [0.563, 2.332, 19.353], [1.512, 0.388, 19.759], [4.153, 5.306, 16.687], [9.969, 5.686, 22.996], [5.971, 5.685, 21.395], [6.013, 0.434, 23.361], [5.587, 1.871, 19.102], [9.136, 4.116, 16.003], [8.821, 7.437, 23.422], [9.596, 5.68, 17.847], [8.825, 0.443, 23.422], [9.173, 9.438, 18.775], [8.822, 3.935, 23.417], [4.72, 9.182, 22.986], [8.096, 0.38, 17.787], [0.721, 9.18, 21.41], [7.179, 7.177, 19.736], [0.552, 9.348, 15.736], [9.916, 7.328, 19.662], [0.764, 3.938, 23.36], [1.66, 1.969, 17.686], [9.864, 7.664, 16.22], [7.206, 3.922, 19.683], [3.249, 9.183, 21.598], [1.643, 6.149, 17.564], [6.974, 5.633, 17.58], [0.225, 5.535, 15.972], [8.5, 2.187, 21.598], [0.765, 0.436, 23.36], [7.386, 7.436, 21.889], [9.287, 10.278, 16.266], [3.573, 7.434, 23.413], [9.972, 9.186, 22.998], [5.794, 5.572, 19.312], [8.499, 9.188, 21.611], [3.245, 5.685, 21.597], [8.423, 7.451, 18.248], [0.728, 2.185, 21.405], [4.473, 6.964, 18.903], [1.986, 3.96, 19.467], [0.719, 5.689, 21.409], [3.252, 2.183, 21.604], [6.014, 3.941, 23.361], [3.077, 3.748, 17.624], [3.574, 0.432, 23.417], [0.631, 5.769, 19.305], [9.986, 4.034, 19.609], [3.931, 9.292, 17.552], [4.086, 2.02, 17.429], [7.387, 0.437, 21.894], [2.028, 7.821, 15.43], [8.498, 5.688, 21.608], [6.013, 7.431, 23.356], [3.328, 7.263, 17.345], [7.384, 3.938, 21.889], [8.171, 8.562, 15.16], [4.72, 2.184, 22.993], [4.241, 0.559, 19.66], [5.974, 2.191, 21.41], [0.915, 0.675, 14.83], [0.763, 7.437, 23.37], [5.974, 9.18, 21.404], [2.135, 3.934, 21.888], [2.136, 0.433, 21.89], [8.45, 2.041, 14.471], [4.934, 9.133, 19.777], [4.833, 7.586, 15.872], [1.144, 2.259, 15.846], [0.247, 5.651, 14.01], [5.379, 9.666, 16.1], [9.677, 9.347, 13.969], [1.933, 7.554, 19.734], [7.367, 6.794, 14.87], [5.824, 8.113, 12.701], [1.378, 9.519, 17.588], [7.469, 2.538, 16.976], [3.918, 9.898, 14.716], [6.082, 0.472, 17.452], [0.522, 9.032, 19.404], [2.92, 0.429, 18.139], [9.781, 0.829, 13.7], [7.221, 0.767, 19.679], [5.952, 5.765, 15.745], [6.789, 9.857, 14.756], [3.447, 8.12, 14.044]]}, "run_times": ["melt and quench of 2 cells with the learned potential PET-MAD, 64 runs (165 atoms): 2,043 to 7,352 s each on 4 vCPUs (AMD EPYC, Intel Xeon).", "r²SCAN relaxation, 126 runs (165 atoms): 115 to 735 s each on 16 vCPUs (AMD EPYC, Intel Xeon).", "HSE06 single point, 3 runs (165 atoms): 440 to 572 s each on 16 vCPUs (AMD EPYC)."]}